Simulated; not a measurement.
{"formula": "Zr3Mn", "space_group": "Cmcm", "property": "altermagnetism and spin splitting", "method": {"name": "r²SCAN", "program": "dft", "known_error": "Its classing of a given order agreed with a second analysis for all 137 antiferromagnets in our tests, so it is as sure as the calculated order and structure."}, "notes": ["These values belong to the calculated collinear order, which may well not be the real one, and another order would have others.", "The remaining notes are on the crystal's structure and ground state.", "r²SCAN can give a metal moments that are too large, or that the real one lacks, and can choose the wrong order."], "caution": "The crystal's structure or ground state is in some doubt; see the notes after the results.", "structure": {"cell": {"a": 3.206, "b": 11.287, "c": 9.419}, "sites": [["Zr", "4c", 0, 0.0518, 0.25], ["Zr", "8f", 0, 0.369, 0.0402], ["Mn", "4c", 0, 0.7627, 0.25]], "relaxed_in": "r²SCAN", "starting_structure": "a calculated one from the Alexandria database"}, "values": {"is_altermagnet": false, "largest_spin_moment_within_a_sphere_μB": 3.57}, "ground_state": {"method": "r²SCAN", "program": "dft", "energy_above_hull_meV_per_atom": 78, "magnetic_order": "antiferromagnetic"}, "notes_on_the_results": {"notes": ["In the calculated order, spins are parallel out to 3.21 Å, and opposed in all of the Mn–Mn pairs at 4.98 Å and in all at 5.87 Å. The real crystal's pattern can be another.", "It isn't an altermagnet, since a translation takes one spin's atoms to the other's, which makes the two spins' bands the same at every k-point. None of the orders that were searched is one.", "The remaining notes are on the crystal's structure and ground state.", "Learned potentials relaxed some other structures of this formula and put them higher, and DFT didn't calculate them, so one may still be lower.", "Against the structure on which the magnetic orders were first compared, the lowest one's relaxation strains the crystal by up to 1.1% and shifts atoms by up to 0.04 Å."]}}